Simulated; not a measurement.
{"formula": "Y12Cu6Sn", "space_group": "Im-3", "property": "relaxed structure and formation energy", "method": {"name": "r²SCAN", "program": "dft", "known_error": "On alloys and other crystals with few anions or none in our tests, it missed measured formation enthalpies by 0.05 eV per atom and volumes by 1.5% on average. Its competing phases and elements may have used any of our builds. Put on one zero, their energies agreed within 0.13 meV per atom in nine of ten, but about one magnetic run in fifty ended in another state."}, "notes": ["A learned potential took the relaxation's first steps, and DFT finished it. No distortion of lower symmetry was looked for, except any that an order of spins or orbitals brings, so the crystal may be unstable against one.", "The values with spin–orbit coupling rest on a further run, with no atom moved. All the others leave it out.", "The hull is built from a list of measured and predicted phases of these elements, in the same method. Most of those were relaxed by a learned potential and then loosely by DFT, which in a few left the potential's cell as it was.", "In our tests the cohesive energies of 22 transition metals missed by 0.4 eV per atom on average, and a compound carries its elements' errors in proportion.", "The states at the Fermi level are averaged over about 0.1 eV.", "The formation energy is relative to hcp Y (ferromagnetic in r²SCAN, unlike the real metal; the moments lower that metal by about 40 meV per Y atom), fcc Cu and grey Sn.", "Our list of phases has no other structure of this formula, so none was compared.", "r²SCAN puts grey tin, the reference for Sn, about 0.1 eV per atom too far below white tin, the metal (against the real difference in Mehl et al., arXiv:2010.07168). So a metal's formation energy can be about 0.1 eV too high for each Sn atom, as our fit to measured intermetallics also finds, with a wide scatter. That changes its energy above the hull only where elemental Sn is a competing phase."], "structure": {"cell": {"a": 9.891}, "sites": [["Y", "24g", 0, 0.1882, 0.3015], ["Cu", "12e", 0.1221, 0, 0.5], ["Sn", "2a", 0, 0, 0]], "relaxed_in": "r²SCAN", "before_relaxation": {"source": "a calculated one from the Alexandria database", "space_group": "Im-3", "cell": {"a": 9.907}, "sites": [["Y", "24g", 0, 0.1883, 0.2991], ["Cu", "12e", 0.1233, 0, 0.5], ["Sn", "2a", 0, 0, 0]]}}, "values": {"formation_energy_eV_per_atom": -0.262, "energy_above_hull_meV_per_atom": 13, "cohesive_energy_eV_per_atom": 4.27, "band_gap_eV": 0.0, "states_at_fermi_level_per_eV_per_atom": 0.75, "unenhanced_sommerfeld_coefficient_mJ_per_K2_per_mol_of_atoms": 1.76, "density_g_per_cm3": 5.38, "volume_Å3_per_atom": 25.47, "magnetic_order": "none", "formation_energy_with_spin_orbit_eV_per_atom": -0.262, "band_gap_with_spin_orbit_eV": 0.0, "states_at_fermi_level_with_spin_orbit_per_eV_per_atom": 0.75, "dimensions_of_bonding": 3, "is_polar": false, "nearest_neighbours_Å": {"Cu–Cu": 2.42, "Y–Cu": 2.72, "Y–Sn": 3.52}, "neighbours": {"Y": "3 Cu (1 at 2.72 and 2 at 2.96 Å), 1 Sn at 3.52 Å and 9 Y (4 at 3.66, 4 at 3.69 and 1 at 3.72 Å) [1 more Cu at 3.56 Å]", "Cu": "1 Cu at 2.42 Å and 6 Y (2 at 2.72 and 4 at 2.96 Å)", "Sn": "12 Y at 3.52 Å [icosahedron]"}, "lowest_mixture_of_other_formulas": [{"formula": "YCu", "space_group": "Pnma", "share_of_atoms": 0.632, "formation_energy_eV_per_atom": -0.242, "structure_is_from": "the Materials Project"}, {"formula": "Y", "share_of_atoms": 0.228}, {"formula": "Y5Sn3", "space_group": "P6_3/mcm", "share_of_atoms": 0.14, "formation_energy_eV_per_atom": -0.866, "structure_is_from": "the Materials Project"}], "energy_above_that_mixture_meV_per_atom": 13}, "notes_on_the_results": {"notes": ["The relaxed crystal is itself among the listed phases, one from Alexandria.", "No lower state came from starting with parallel or opposed spins. The first, coarse run had moments, which died in the relaxation."]}, "run_times": {"relaxation_and_ground_state": ["The learned potential PET-MAD, first guess at the structure, which DFT may not use (19 atoms): 18 s on 4 vCPUs (AMD EPYC).", "r²SCAN single point, 5 runs (19 atoms): from 10 s (4×4×4 k-mesh, light settings) to 28 s (4×4×4 k-mesh, spin-polarised, light settings) on 4 vCPUs (AMD EPYC), summing to 1.7 min.", "r²SCAN single point, 6 runs: from 9 s (19 atoms, 6×6×6 k-mesh) to 37 s (19 atoms, 4×4×4 k-mesh, spin-polarised, light settings) on 16 vCPUs (AMD EPYC), summing to 2.2 min.", "r²SCAN relaxation (19 atoms, 5×5×5 k-mesh, spin-polarised, 4 steps): 22 s on 16 vCPUs (AMD EPYC).", "r²SCAN single point with band energies (19 atoms, 5×5×5 k-mesh, bands at 35 k-points): 14 s on 16 vCPUs (AMD EPYC).", "r²SCAN single point with density of states (19 atoms, 4×4×4 k-mesh, 8×8×8 k-mesh for the density of states): 12 s on 16 vCPUs (AMD EPYC).", "r²SCAN+SOC single point with density of states (19 atoms, 4×4×4 k-mesh, 8×8×8 k-mesh for the density of states): 36 s on 16 vCPUs (AMD EPYC).", "Together these used 65 vCPU-minutes."]}}